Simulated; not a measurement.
{"layers_of": "Br", "formula": "Br", "series": "Only the coverage changes.", "face": "tetragonal MoSi₂(112)", "about": "Part of a network of reactions for the thermal atomic layer deposition of MoSi2 on itself. The slab was cut from the crystal at rev-vdW-DF2's lattice (a = 3.215, c = 7.867 Å), and is 8.3 Å thick, with its lowest 57% of atoms held and Si outermost. In rev-vdW-DF2 it had the lowest surface energy of 19 endings of 9 low-index faces that aren't polar, each in its smallest cell, at chemical potentials midway between those of the film's equilibria with its two neighbouring solids. In rev-vdW-DF2's tests of this slab with Cl, CO and an adatom, a finer k-mesh than the energies' moved an energy of adsorption by up to 0.02 eV (1.8%), a wider cell (where the site was the same) by 0.03 eV (2.3%), and more held layers by 0.09 eV (7.4%), where the percentages are of those energies' mean size. Its outer atoms shift off their symmetric places, in patterns that lie within 0.02 eV a cell of one another. The film is taken to be this form of the crystal, though it may grow in another, or be amorphous.", "method": "Plane-wave PAW DFT in our DFT code. rev-vdW-DF2 made the structures and vibrations, from starts that learned potentials proposed, and r²SCAN+rVV10, optB88-vdW and RPBE are single points on those structures. optB88-vdW is close kin to rev-vdW-DF2, so their agreement shows little. RPBE has no dispersion, so it binds large fragments too weakly, to the slab and to each other. A star marks what is adsorbed. Energies are electronic, with no zero-point energy unless they say so. PET-MAD ran with D3 dispersion. The slab is Mo24Si60, with its lowest 48 atoms held, in a cell of 1.24 nm² by 25 Å, with a dipole correction. Its k-mesh is 2×2 shifted for structures and 3×3 for energies, which are extrapolated from a Gaussian smearing of 0.2 eV. Each energy had a search for lower electronic states. rev-vdW-DF2's also tested for a magnet, and the other methods have spin only where it found one. Each layer is the lowest that was found with every copy whole and touching the slab, and with no atom of the slab over about 1.8 Å from its site. It has to repeat with the cell, so an order that doesn't fit is missed. Copies may not come within bonding distance, of about 1.25 single bonds, except by metal, Si or B atoms, or as bare P. Nothing here tests a layer against breaking up, or against a compound of the film.", "known_errors": ["Against 9 binding energies of H, O and small molecules on Ru, Rh and Ir, derived from measurements, the mean absolute error was 0.33 eV (29% of the mean size) in rev-vdW-DF2, 0.49 (43%) in r²SCAN+rVV10, 0.33 (29%) in optB88-vdW and 0.29 (25%) in RPBE. In rev-vdW-DF2, all of them were too strong. RPBE's error is mostly that of NH₃ and two alkanes, which it binds too weakly or not at all. In rev-vdW-DF2, 7 differences between them of over 0.2 eV (0.61 on average) were 25% off, and 100% had the right sign. So rev-vdW-DF2 missed our pass mark (0.2 eV and 25%, with differences under 50% off and 85% right in sign). Trends between faces are barely tested. No measured case had a halogen, a precursor or a large ligand, or was on Mo or a compound.", "Against the 7 densest layers seen in vacuum on Ru and Rh, the mean absolute error was 0.10 of a layer (17% of the mean size) in rev-vdW-DF2, 0.14 (23%) in r²SCAN+rVV10, 0.10 (17%) in optB88-vdW and 0.08 (14%) in RPBE. Ours end where one more molecule binds by under 30 kT, partly at assumed temperatures, and Cl's and Br's were 56% and 31% too dense in rev-vdW-DF2, though slow sticking may limit the measured ones. Against 2 measured falls of binding with coverage on Ru, the mean absolute error was 0.18 eV (41% of the mean size) in rev-vdW-DF2, 0.15 (34%) in r²SCAN+rVV10, 0.18 (40%) in optB88-vdW and 0.07 (16%) in RPBE. So rev-vdW-DF2 met our pass mark (20% in the layers, and 0.2 eV and 50% in the falls). No measured case was of a large ligand, or on Mo or a compound.", "For 42 random fragments and faces, a search twice as long from another seed differed by 0.010 eV a copy on average over 216 counts (4% of their mean change with coverage), and 0.24 at worst, where no atom of the slab had moved by over 0.8 Å. Where one had, it was 0.037 eV a copy on average over 69 counts (11% of their mean change with coverage), and 0.23 at worst.", "In 54 random cases with no spin in the narrower cells, VASP's r²SCAN+rVV10 gave the changes in a copy's mean energy with coverage within 0.011 eV of this program's on average (2.4% of their mean size), and 0.05 eV at worst."], "search": "At each count the learned potential PET-MAD began 64 to 96 relaxations, of ordered and random arrangements and of changes to the lowest. Another learned potential also ranked the lowest, with short anneals. DFT relaxed up to 4 of each count, and a lower one may exist.", "reaction": "½ Br2(g) → Br*", "how_to_read": "A further copy's energy is the mean for those added since the row before. Structures have z from the clean slab's highest atom. Only the last listed copy vibrates, with everything else still, and it needn't be a typical one.", "clean_face_in_rev-vdW-DF2": {"sides_Å": [[12.86, 0.0], [-3.22, 9.64]], "repeats_of_its_smallest_cell": 6, "work_function_eV": 4.58, "highest_atoms_Å": "Si 4.80 4.79 -1.60; Si 8.02 1.57 -1.60; Si 11.23 4.79 -1.60; Si 1.59 1.57 -1.60; Si 1.59 8.00 -1.60; Si 8.01 8.00 -1.60; Mo 7.24 4.02 -1.16; Mo 10.45 0.81 -1.16; Mo 0.81 4.02 -1.16; Mo 4.02 0.81 -1.16; Mo 4.02 7.24 -1.16; Mo -2.41 7.24 -1.16; Si 6.43 6.37 -0.47; Si 9.65 3.15 -0.47; Si 0.00 6.37 -0.47; Si 3.22 3.15 -0.47; Si 3.21 9.58 -0.47; Si 9.64 9.58 -0.47; Si 5.81 2.31 0.00; Si 5.81 8.74 0.00; Si -0.62 2.31 0.00; Si -0.62 8.74 0.00; Si 2.60 5.52 0.00; Si 9.03 5.52 0.00"}, "layers": [{"copies": 1, "per_nm²": 0.8, "each_further_copy_eV": {"rev-vdW-DF2": -2.01, "r²SCAN+rVV10": -2.2, "optB88-vdW": -2.04, "RPBE": -1.78, "range": "0.42 eV, 21% of their mean size (0.19 eV without RPBE)", "signs": "agree"}, "in_rev-vdW-DF2": {"copies_by_their_bonds": {"Br to 1 Si": 1}, "bonds_to_the_slab_Å": {"Br–Si": "2.28"}, "mean_bader_charge_e": -0.64, "work_function_eV": 4.85, "largest_move_of_a_slab_atom_Å": 0.12, "the_last_copy's_wavenumbers_cm-1": "41 45 187", "structure_Å": "Br 2.57 5.58 2.40"}}, {"copies": 4, "per_nm²": 3.2, "each_further_copy_eV": {"rev-vdW-DF2": -1.89, "r²SCAN+rVV10": -2.03, "optB88-vdW": -1.93, "RPBE": -1.64, "range": "0.39 eV, 21% of their mean size (0.14 eV without RPBE)", "signs": "agree"}, "mean_of_all_copies_eV": {"rev-vdW-DF2": -1.92, "r²SCAN+rVV10": -2.07, "optB88-vdW": -1.96, "RPBE": -1.68}, "in_rev-vdW-DF2": {"copies_by_their_bonds": {"Br to 1 Si": 4}, "bonds_to_the_slab_Å": {"Br–Si": "2.27"}, "to_the_nearest_other_copy_Å": "4.55", "mean_bader_charge_e": -0.62, "work_function_eV": 5.44, "largest_move_of_a_slab_atom_Å": 0.2, "the_last_copy's_wavenumbers_cm-1": "41 45 193", "structure_Å": "Br 2.50 5.66 2.39; Br 8.93 5.66 2.39; Br 5.72 2.44 2.40; Br -0.71 2.44 2.40"}}, {"copies": 6, "per_nm²": 4.8, "each_further_copy_eV": {"rev-vdW-DF2": -1.74, "r²SCAN+rVV10": -1.85, "optB88-vdW": -1.79, "RPBE": -1.44, "range": "0.41 eV, 24% of their mean size (0.11 eV without RPBE)", "signs": "agree"}, "mean_of_all_copies_eV": {"rev-vdW-DF2": -1.86, "r²SCAN+rVV10": -2.0, "optB88-vdW": -1.9, "RPBE": -1.6}, "in_rev-vdW-DF2": {"copies_by_their_bonds": {"Br to 1 Si": 6}, "bonds_to_the_slab_Å": {"Br–Si": "2.26"}, "to_the_nearest_other_copy_Å": "4.54", "mean_bader_charge_e": -0.61, "work_function_eV": 5.67, "largest_move_of_a_slab_atom_Å": 0.26, "the_last_copy's_wavenumbers_cm-1": "41 44 195", "structure_Å": "Br 8.87 5.68 2.40; Br -0.76 2.46 2.40; Br 5.66 2.46 2.40; Br -0.77 8.89 2.40; Br 5.66 8.89 2.40; Br 2.45 5.68 2.40"}}, {"copies": 8, "per_nm²": 6.5, "mean_of_all_copies_eV": {"rev-vdW-DF2": -1.7, "r²SCAN+rVV10": -1.85, "optB88-vdW": -1.74, "RPBE": -1.32}, "in_rev-vdW-DF2": {"copies_by_their_bonds": {"Br to 1 Si": 6, "Br to 1 Mo and 1 Si": 2}, "bonds_to_the_slab_Å": {"Br–Mo": "2.73 to 2.74", "Br–Si": "2.26 to 2.38"}, "to_the_nearest_other_copy_Å": "3.47 to 4.28", "mean_bader_charge_e": -0.58, "work_function_eV": 5.46, "largest_move_of_a_slab_atom_Å": 0.93, "the_last_copy_is_bonded": "Br to 1 Si", "the_last_copy's_wavenumbers_cm-1": "45 50 193", "structure_Å": "Br 6.66 5.18 1.31; Br 5.60 8.62 2.44; Br -0.20 2.24 2.40; Br 5.35 2.15 2.40; Br -0.53 8.80 2.39; Br 9.90 6.43 1.44; Br 9.00 2.63 2.45; Br 2.55 5.61 2.39"}}, {"copies": 10, "per_nm²": 8.1, "mean_of_all_copies_eV": {"rev-vdW-DF2": -1.55, "r²SCAN+rVV10": -1.7, "optB88-vdW": -1.58, "RPBE": -1.08}, "in_rev-vdW-DF2": {"copies_by_their_bonds": {"Br to 1 Si": 6, "Br to 1 Mo and 1 Si": 4}, "bonds_to_the_slab_Å": {"Br–Mo": "2.72 to 2.75", "Br–Si": "2.26 to 2.38"}, "to_the_nearest_other_copy_Å": "3.41 to 3.57", "mean_bader_charge_e": -0.56, "work_function_eV": 5.26, "largest_move_of_a_slab_atom_Å": 0.88, "the_last_copy_is_bonded": "Br to 1 Mo and 1 Si", "the_last_copy's_wavenumbers_cm-1": "91 126 166", "structure_Å": "Br 2.71 5.46 2.44; Br 9.14 5.46 2.44; Br -0.47 8.08 2.40; Br 5.96 8.08 2.40; Br 9.19 9.26 2.45; Br 2.76 9.26 2.45; Br 0.03 3.36 1.38; Br 6.45 3.36 1.38; Br 3.30 1.80 1.36; Br 9.73 1.80 1.36"}}, {"copies": 12, "per_nm²": 9.7, "mean_of_all_copies_eV": {"rev-vdW-DF2": -1.34, "r²SCAN+rVV10": -1.46, "optB88-vdW": -1.37, "RPBE": -0.83}, "in_rev-vdW-DF2": {"copies_by_their_bonds": {"Br to 1 Si": 8, "Br to 1 Mo and 1 Si": 4}, "bonds_to_the_slab_Å": {"Br–Mo": "2.63 to 2.73", "Br–Si": "2.23 to 2.49"}, "to_the_nearest_other_copy_Å": "3.29 to 3.44", "mean_bader_charge_e": -0.55, "work_function_eV": 5.4, "largest_move_of_a_slab_atom_Å": 1.49, "the_last_copy_is_bonded": "Br to 1 Mo and 1 Si", "the_last_copy's_wavenumbers_cm-1": "96 133 180", "structure_Å": "Br 4.96 0.94 3.10; Br 6.07 6.17 2.29; Br 3.33 4.28 2.37; Br 0.74 2.03 2.43; Br -0.78 8.35 2.40; Br 10.33 2.21 1.13; Br 8.41 -0.20 2.32; Br 9.40 5.33 2.33; Br 2.73 7.36 1.32; Br 8.63 8.75 2.15; Br 6.62 3.10 1.22; Br 0.04 5.04 1.26"}}, {"copies": 13, "per_nm²": 10.5, "mean_of_all_copies_eV": {"rev-vdW-DF2": -1.17, "r²SCAN+rVV10": -1.28, "optB88-vdW": -1.19, "RPBE": -0.64}, "in_rev-vdW-DF2": {"copies_by_their_bonds": {"Br to 1 Si": 7, "Br to 1 Mo and 1 Si": 5, "Br to 2 Si": 1}, "bonds_to_the_slab_Å": {"Br–Mo": "2.67 to 2.79", "Br–Si": "2.28 to 2.50"}, "to_the_nearest_other_copy_Å": "3.04 to 3.38", "mean_bader_charge_e": -0.54, "work_function_eV": 5.25, "largest_move_of_a_slab_atom_Å": 1.39, "the_last_copy_is_bonded": "Br to 1 Si", "the_last_copy's_wavenumbers_cm-1": "88 105 184", "structure_Å": "Br -0.42 4.80 1.27; Br 1.86 8.34 2.43; Br 5.21 7.39 3.15; Br 5.49 2.71 2.55; Br 2.80 1.66 1.29; Br 6.71 5.18 1.20; Br -0.30 1.81 2.45; Br -1.34 8.59 2.47; Br 7.20 9.20 1.25; Br 9.62 6.50 1.25; Br 7.47 0.64 1.53; Br 9.31 3.06 2.45; Br 2.75 5.06 2.41"}}], "denser_layers": "With 14 copies PET-MAD's relaxations left no such layer: one of the slab's atoms left its site (23 starts); two copies came within bonding distance (9 starts). DFT didn't try that count. So the last row is where the search ended, and a real layer may saturate before or after it.", "whether_the_methods_agree_on_further_copies": {"margin_eV": 0.05, "on_each_member's_sign": {"agree": 3, "disagree": 0}, "on_each_pair's_order": {"agree": 3, "disagree": 0}}, "doubts": ["Some of these results are doubtful; see the notes after them."], "notes_on_the_results": {"doubts": ["With 8, 10, 12, 13 in the cell, atoms of the slab move by up to 1.5 Å, which the listed structures don't show. So those energies include a lifting of atoms or a rebuilding of the face, which wasn't searched for itself. They can lie several eV a cell above the lowest, so no further copy's energy is listed between such a row and the next."]}, "run_times": ["a search for a fragment's layers with the learned potential PET-MAD (102 atoms): 2,178 s on 16 vCPUs (AMD EPYC).", "anneals by molecular dynamics, and relaxations with a learned potential, and not DFT, 7 runs (85 to 97 atoms): 81 to 118 s each on one shared H100.", "relaxations with a learned potential, and not DFT, 7 runs (85 to 97 atoms): 1 to 2 s each on one shared H100.", "rev-vdW-DF2 relaxation of a slab in our DFT code, 24 runs (84 to 97 atoms): 23 to 88 s each on 16 vCPUs (AMD EPYC).", "rev-vdW-DF2 single point on a slab in our DFT code, with a search for lower electronic states, 9 runs (84 to 97 atoms): 16 to 277 s each on 16 vCPUs (AMD EPYC).", "r²SCAN+rVV10 single point on a slab in our DFT code, with a search for lower electronic states, 8 runs (84 to 97 atoms): 91 to 163 s each on 16 vCPUs (AMD EPYC).", "optB88-vdW single point on a slab in our DFT code, with a search for lower electronic states, 8 runs (84 to 97 atoms): 29 to 50 s each on 16 vCPUs (AMD EPYC).", "RPBE single point on a slab in our DFT code, with a search for lower electronic states, 8 runs (84 to 97 atoms): 29 to 41 s each on 16 vCPUs (AMD EPYC).", "rev-vdW-DF2 force constants of an adsorbate by finite differences in our DFT code, 7 runs (85 to 97 atoms): 63 to 111 s each on 16 vCPUs (AMD EPYC)."]}